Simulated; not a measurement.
{"formula": "MnAu8In2", "space_group": "Immm", "property": "plasma frequency and Fermi velocity", "method": {"name": "r²SCAN", "program": "The DFT code and BoltzTraP2 26.3.1", "known_error": "In our tests on 28 metals, its plasma frequencies missed the measured ones by 13% in the median and were mostly too high, most of all in the magnets Fe and FeSn, at 1.7 and 2.6 times the measured."}, "notes": ["BoltzTraP2 interpolated the bands from 3449 irreducible k-points. The sums over the Fermi surface are at 300 K, without spin–orbit coupling. The plasma frequency is Drude's, unscreened. All electrons are taken to have one mean free path λ, which isn't calculated. Correlations that make electrons heavier are left out.", "These are the figures of the magnetic order that is given, and can change much with that order.", "The remaining notes are on the crystal's structure and ground state.", "r²SCAN can give a metal moments that are too large, or that the real one lacks, and can choose the wrong order."], "caution": "The crystal's structure or ground state is in some doubt; see the notes after the results.", "values": {"plasma_frequency_eV": 6.33, "rms_fermi_velocity_1e5_m_per_s": 9.33, "resistivity_times_mean_free_path_1e-16_ohm_m2": 12.1, "lowest_plasma_frequency_eV": 6.01, "highest_plasma_frequency_eV": 6.6, "resistivity_times_mean_free_path_along_best_axis_1e-16_ohm_m2": 11.7, "resistivity_times_mean_free_path_along_worst_axis_1e-16_ohm_m2": 12.8, "spin_polarisation_of_current_percent": 24}, "structure": {"cell": {"a": 4.022, "b": 8.47, "c": 12.135}, "sites": [["Mn", "2a", 0, 0, 0], ["Au", "4h", 0, 0.2647, 0.5], ["Au", "4j", 0.5, 0, 0.1729], ["Au", "8l", 0, 0.2521, 0.1626], ["In", "4i", 0, 0, 0.3576]], "relaxed_in": "r²SCAN", "starting_structure": "a calculated one from the Alexandria database"}, "ground_state": {"method": "r²SCAN", "program": "dft", "energy_above_hull_meV_per_atom": 16, "magnetic_order": "ferromagnetic", "kind_of_order_is_decided_in_this_method": false}, "notes_on_the_results": {"notes": ["The plasma frequency is 6.60 eV along b, 6.37 along a and 6.01 along c, with a root mean square of 6.33.", "The resistivity times λ is 11.7 × 10⁻¹⁶ Ω m² along a, 11.9 along b and 12.8 along c, with a harmonic mean of 12.1.", "The mean plasma frequency is 4.98 eV for the majority spin and 3.91 eV for the minority spin, which add in squares. In these sums the two spins have 0.16 and 0.17 states per eV and atom, with root-mean-square velocities of 10.6 and 7.99 × 10⁵ m/s. With one relaxation time, the current's spin polarisation is 24%, in favour of the majority spin.", "The remaining notes are on the crystal's structure and ground state.", "The crystal's relaxation moved far from the starting structure.", "The magnetic order is undecided, since the lowest states are too close to rank with confidence."]}, "run_times": {"this_property": ["r²SCAN single point with band energies, 21 runs (11 atoms, 432 k-points, spin-polarised): from 27 s (bands at 383 k-points) to 2.4 min (bands at 320 k-points) on 16 vCPUs, summing to 19 min.", "BoltzTraP2, band interpolation and Boltzmann transport, 4 runs (11 atoms, 13 bands): from 20 s (76 irreducible k-points) to 28 s (1,272 irreducible k-points) on 4 vCPUs (Intel Xeon), summing to 98 s.", "BoltzTraP2, band interpolation and Boltzmann transport (11 atoms, 13 bands, 3,449 irreducible k-points): 69 s on 32 vCPUs (AMD EPYC).", "Together these used 5.7 vCPU-hours."]}}